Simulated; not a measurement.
{"formula": "VMnRuAl", "space_group": "F-43m", "property": "Mössbauer parameters", "of": {"nucleus": "99Ru"}, "method": {"name": "r²SCAN", "program": "dft", "known_error": "In our tests its isomer shifts missed 11 measured ones by 0.06 mm/s on average, of a range of 1.9."}, "notes": ["The parameters are for atoms at rest. Velocities are for the γ ray of 89.4 keV.", "The hyperfine field rests on the calculated magnetic order, leaves out its orbital and dipolar parts, which can be as large, and isn't given as a value. In our tests on two oxides, with parallel spins, it was 0.9 and 2.9 times the measured one.", "The isomer shift is against Ru metal, from the density at the nucleus by a straight line that is fitted to the measured shifts of 11 sites. Four of those are complex ions, which we calculated in salts of our own choice.", "The remaining notes are on the crystal's structure and ground state.", "r²SCAN can give a metal moments that are too large, or that the real one lacks, and can choose the wrong order."], "structure": {"cell": {"a": 5.916}, "sites": [["V", "4a", 0, 0, 0], ["Mn", "4c", 0.25, 0.25, 0.25], ["Ru", "4d", 0.75, 0.75, 0.75], ["Al", "4b", 0.5, 0.5, 0.5]], "relaxed_in": "r²SCAN", "starting_structure": "a calculated one from the Open Quantum Materials Database"}, "values": {"sites": {"Ru": {"isomer_shift_mm_per_s": -0.1, "quadrupole_coupling_mm_per_s": 0, "contact_hyperfine_field_T": null}}}, "ground_state": {"method": "r²SCAN", "program": "dft", "energy_above_hull_meV_per_atom": 86, "magnetic_order": "ferrimagnetic"}, "notes_on_the_results": {"notes": ["At Ru the calculation gives a contact hyperfine field of −20.6 T, counted as positive along the crystal's net spin moment.", "By Löwdin's projections, Ru's d orbitals hold 7.51 electrons. These counts move charge from anions to cations, so they compare only between sites with like neighbours, and to about 0.03 electron."]}, "run_times": {"this_property": ["r²SCAN single point with electric field gradients (4 atoms, 27×27×27 k-mesh, spin-polarised): 51 s on 16 vCPUs (AMD EPYC).", "r²SCAN single point with electric field gradients (4 atoms, 20×20×20 k-mesh, spin-polarised): 82 s on 4 vCPUs (AMD EPYC).", "r²SCAN single point (4 atoms, 16×16×16 k-mesh, spin-polarised): 59 s on 4 vCPUs (AMD EPYC).", "Together these used 23 vCPU-minutes."]}}